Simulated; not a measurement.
{"formula": "Ba3Mg2PuO9", "space_group": "P-3m1", "property": "relaxed structure and formation energy", "method": {"name": "r²SCAN", "program": "dft", "known_error": "On compounds of Pa to Cm in our tests, with or without rVV10, it missed over 50 measured formation enthalpies by 0.07 to 0.08 eV per atom and 147 volumes by 2.2% on average."}, "notes": ["A learned potential took the relaxation's first steps, and DFT finished it. No distortion of lower symmetry was looked for, except any that an order of spins or orbitals brings, so the crystal may be unstable against one.", "The values with spin–orbit coupling rest on a further run, with no atom moved and the spins started along c. All the others leave it out. With Pa to Cm we haven't tested the coupling's effect on the formation energy against measurement, and it can differ much between functionals and between programs.", "The hull is built from a list of measured and predicted phases of these elements, in the same method. Most of those were relaxed by a learned potential and then loosely by DFT, which in a few left the potential's cell as it was.", "In our tests the cohesive energies of Th to Cm missed by up to 1 eV per atom.", "The density takes Pu's mass number as 244.", "The states at the Fermi level are averaged over about 0.1 eV.", "A label such as Ba1 counts that element's sites, in the structure's order.", "The formation energy is relative to bcc Ba, hcp Mg, distorted δ-Pu (not its usual form, antiferromagnetic in r²SCAN, unlike the real metal) and O₂ molecules.", "Our list of phases has no other structure of this formula, so none was compared.", "A partly filled 5f shell has several states in r²SCAN, and a calculation can end in one that is up to 0.1 eV per atom above the lowest, with another gap and another ranking of the magnetic orders.", "The moments on plutonium are the spins alone, without the orbital moment, which opposes the spin and is usually as large or larger. The real moments on plutonium, and their order, may be quite different, or they may vanish.", "Plutonium has no stable isotope, so this crystal is radioactive.", "r²SCAN can give a metal moments that are too large, or that the real one lacks, and can choose the wrong order."], "caution": "Some of these results are doubtful; see the notes after them.", "values": {"formation_energy_eV_per_atom": -2.792, "energy_above_hull_meV_per_atom": 49, "cohesive_energy_eV_per_atom": 5.35, "band_gap_eV": 0.0, "states_at_fermi_level_per_eV_per_atom": 0.15, "unenhanced_sommerfeld_coefficient_mJ_per_K2_per_mol_of_atoms": 0.35, "density_g_per_cm3": 6.61, "volume_Å3_per_atom": 14.22, "magnetic_order": "ferrimagnetic", "kind_of_order_is_decided_in_this_method": true, "net_moment_μB_per_formula_unit": 1.0, "formation_energy_with_spin_orbit_eV_per_atom": -2.836, "band_gap_with_spin_orbit_eV": 0.0, "states_at_fermi_level_with_spin_orbit_per_eV_per_atom": 0.15, "dimensions_of_bonding": 3, "is_polar": false, "nearest_neighbours_Å": {"Pu–O": 2.0, "Mg–O": 2.04, "Ba–O": 2.78}, "neighbours": {"Ba1": "12 O (6 at 2.90 and 6 at 2.98 Å) [BaO₁₂ cuboctahedron]", "Ba2": "12 O (3 at 2.78, 6 at 2.92 and 3 at 3.11 Å) [BaO₁₂ cuboctahedron]", "Mg": "6 O (3 at 2.04 and 3 at 2.18 Å) [MgO₆ octahedron]", "Pu": "6 O at 2.00 Å [PuO₆ octahedron]", "O1": "2 Mg at 2.04 Å (180° apart) and 4 Ba (2 at 2.78 and 2 at 2.90 Å)", "O2": "1 Pu at 2.00 Å, 1 Mg at 2.18 Å and 4 Ba (2 at 2.92, 1 at 2.98 and 1 at 3.11 Å)"}, "shortest_distances_of_other_pairs_Å": {"Ba–Mg": 3.38, "Ba–Pu": 3.65}, "lowest_mixture_of_other_formulas": [{"formula": "Ba2MgPuO6", "space_group": "Fm-3m", "share_of_atoms": 0.667, "formation_energy_eV_per_atom": -3.04, "structure_is_by_analogy": true}, {"formula": "BaO2", "space_group": "I4/mmm", "share_of_atoms": 0.2, "formation_energy_eV_per_atom": -2.087, "structure_is_from": "the Materials Project"}, {"formula": "MgO", "space_group": "Fm-3m", "share_of_atoms": 0.133, "formation_energy_eV_per_atom": -2.973, "structure_is_from": "the Materials Project"}], "energy_above_that_mixture_meV_per_atom": 49}, "structure": {"cell": {"a": 5.808, "c": 7.299}, "sites": [["Ba", "1a", 0, 0, 0], ["Ba", "2d", "1/3", "2/3", 0.304], ["Mg", "2d", "1/3", "2/3", 0.8415], ["Pu", "1b", 0, 0, 0.5], ["O", "3e", 0.5, 0, 0], ["O", "6i", 0.162, 0.838, 0.6588]], "relaxed_in": "r²SCAN", "before_relaxation": {"source": "a calculated one from the Alexandria database", "space_group": "P-3m1", "cell": {"a": 5.884, "c": 7.375}, "sites": [["Ba", "1a", 0, 0, 0], ["Ba", "2d", "1/3", "2/3", 0.3036], ["Mg", "2d", "1/3", "2/3", 0.842], ["Pu", "1b", 0, 0, 0.5], ["O", "3e", 0.5, 0, 0], ["O", "6i", 0.1616, 0.8384, 0.6588]]}}, "notes_on_the_results": {"notes": ["Through its 12 O, Ba1 shares faces with 6 Ba, 6 Mg and 2 Pu, and corners with 12 Ba. Through its 12 O, Ba2 shares faces with 6 Ba, 5 Mg and 3 Pu, and corners with 12 Ba. Through its 6 O, Mg shares faces with 8 Ba, and corners with 3 Mg (Mg–O–Mg 180°) and 3 Pu. Through its 6 O, Pu shares faces with 8 Ba, and corners with 6 Mg.", "In its magnetic order, a distortion strains the crystal by up to 0.3% and shifts atoms by up to 0.05 Å, which is averaged out in the structure that is given.", "Its Fermi level lies about 0.4 eV below a gap of about 0.7 eV, with 2 holes between them for every 30 atoms. r²SCAN puts the filled 5f levels of plutonium too high and the empty ones too low, which can close a gap, and then makes its magnetic order unreliable. Such salts are usually insulators, so the real crystal may well have a gap."]}, "run_times": {"relaxation_and_ground_state": ["The learned potential PET-OMat, first guess at the structure, which DFT may not use (15 atoms): 7 s on 4 vCPUs (Intel Xeon).", "r²SCAN single point, 4 runs (15 atoms): from 18 s (144 k-points, light settings) to 51 s (4×4×4 k-mesh, spin-polarised) on 4 vCPUs (Intel Xeon), summing to 2.4 min.", "r²SCAN single point, 14 runs (spin-polarised): from 11 s (15 atoms, 240 k-points, light settings) to 4.2 min (60 atoms, 60 k-points, light settings) on 16 vCPUs, summing to 15 min.", "r²SCAN single point (60 atoms, 60 k-points, spin-polarised, light settings): 7.7 min on 32 vCPUs (Intel Xeon).", "r²SCAN relaxation, 3 runs (spin-polarised): from 89 s (15 atoms, 240 k-points, 8 steps) to 81 min (60 atoms, 50 k-points, 18 steps) on 16 vCPUs (Intel Xeon), summing to 1.7 h.", "r²SCAN single point with band energies, 2 runs (30 atoms, 225 k-points, spin-polarised): 2.1 min (bands at 27 k-points) and 4.0 min (bands at 180 k-points) on 16 vCPUs (Intel Xeon).", "r²SCAN single point with density of states (30 atoms, 45 k-points, 360-point k-mesh for the density of states, spin-polarised): 82 s on 16 vCPUs (Intel Xeon).", "r²SCAN+SOC single point with density of states (30 atoms, 45 k-points, 360-point k-mesh for the density of states): 18 min on 16 vCPUs (Intel Xeon).", "Together these used 42 vCPU-hours."]}}